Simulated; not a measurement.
{"formula": "Na3Cr(PO4)2", "space_group": "C2/m", "property": "band gap and magnetic moments under pressure", "method": {"name": "r²SCAN+U (U = 1 eV on Cr), from cells of slightly less and more volume with the shape and atoms relaxed, at 0 K", "program": "dft", "known_error": "In our tests of r²SCAN on nine mostly stiff crystals without moments, the gap's dE/d ln V was on average 1.0 eV from the measured one and its dE/dP 7 meV per GPa, though a soft crystal's error per GPa can be many times that, and those tests say nothing of a magnet's slopes."}, "notes": ["The remaining notes are on the crystal's structure and ground state.", "In our tests on oxides, the gap in r²SCAN with a U missed measured ones by 0.5 eV on average, and was about as often too wide as too narrow.", "r²SCAN+U can choose the wrong magnetic order, or give one to a crystal that really has none."], "values": {"gap_slope_with_pressure_meV_per_GPa": 29.1, "gap_slope_with_log_volume_eV": -2.63, "least_direct_gap_slope_with_log_volume_eV": -2.61, "log_moment_slope_with_log_volume": 0.07, "hydrostatic_bulk_modulus_GPa": 90.3}, "structure": {"cell": {"a": 8.423, "b": 5.304, "c": 6.969, "beta": 90.79}, "sites": [["Na", "2a", 0, 0, 0], ["Na", "4i", 0.3064, 0, 0.7751], ["Cr", "2c", 0, 0, 0.5], ["P", "4i", 0.3467, 0, 0.2841], ["O", "4i", 0.2301, 0, 0.451], ["O", "4i", 0.2607, 0, 0.093], ["O", "8j", 0.0436, 0.2624, 0.7032]], "relaxed_in": "r²SCAN+U (U = 1 eV on Cr)", "starting_structure": "a calculated one, made by putting other elements into a structure from the Materials Project or the Crystallography Open Database and relaxing it with the learned potential PET-OMat"}, "ground_state": {"method": "r²SCAN+U", "program": "dft", "energy_above_hull_meV_per_atom": 0, "band_gap_eV": 3.42, "magnetic_order": "antiferromagnetic"}, "notes_on_the_results": {"notes": ["With 2% less and more volume (steps of 0.02 in ln V), and the shape and atoms relaxed, in the same magnetic order, the pressure changes by +1.90 and −1.72 GPa, which is a bulk modulus of 90.3 GPa. Each 1% of volume changes a by 0.33%, b by 0.27% and c by 0.41%, and the angles too.", "The r²SCAN+U gap changes by +52 meV when squeezed and by −53 meV when stretched, so dE/d ln V is −2.63 eV and dE/dP is 29.1 meV per GPa.", "The least direct gap changes by +51 meV when squeezed and by −53 meV when stretched, so its dE/d ln V is −2.61 eV and its dE/dP is 28.9 meV per GPa.", "The integral of the spin density's size, which is 0.23 μB per atom, changes by −0.13% when squeezed and by +0.14% when stretched, so d ln m/d ln V is 0.07."]}, "run_times": {"this_property": ["r²SCAN+U relaxation in a fixed cell, 11 runs (28 atoms, 140 k-points, spin-polarised): from 42 s (2 steps) to 4.5 min (5 steps) on 16 vCPUs (Intel Xeon), summing to 18 min.", "r²SCAN+U single point with band energies, 3 runs (28 atoms, 140 k-points, bands at 88 k-points, spin-polarised): 21 to 87 s each on 16 vCPUs, summing to 3.2 min.", "Together these used 5.7 vCPU-hours."]}}